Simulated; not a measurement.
{"formula": "Fe3Co5", "space_group": "Im-3m", "property": "electric field gradients and quadrupole couplings", "method": {"name": "r²SCAN", "program": "dft", "known_error": "In our tests on 74 crystals, none a known magnet or with a U, 83 quadrupole couplings lay typically 10% from the measured ones, but small ones can be far off, and in four salts with nearly degenerate d orbitals Fe's Mössbauer splittings were mostly 1.6 to 3 times too large."}, "notes": ["The gradients are for atoms at rest. Vzz is the tensor's principal value of largest size. A coupling is the size of eQVzz/h, for the isotope's tabulated quadrupole moment Q (Stone, IAEA, INDC(NDS)-0833, 2021). A site's number counts its element's sites in the structure's order.", "The gradients are those of the magnetic state, whose order, uneven filling of the orbitals or slight distortion can give a site a gradient or an asymmetry that the structure's symmetry forbids. Where it makes a site's atoms differ, the largest is given. An NQR line leaves out the hyperfine field of that order, which would split it.", "The remaining notes are on the crystal's structure and ground state.", "r²SCAN puts the magnetic metals Cr, Fe and Co too low in energy beside many of their compounds, so one that has been made can seem unstable, most of all where that element is among its competing phases.", "r²SCAN can give a metal moments that are too large, or that the real one lacks, and can choose the wrong order."], "caution": "Some of these results are doubtful; see the notes after them.", "structure": {"cell": {"a": 5.654}, "sites": [["Fe", "6b", 0, 0.5, 0.5], ["Co", "2a", 0, 0, 0], ["Co", "8c", 0.25, 0.25, 0.25]], "relaxed_in": "r²SCAN", "starting_structure": "a calculated one from the Alexandria database"}, "values": {"sites": {"Fe": {"Vzz_1e21_V_per_m2": 1.16, "asymmetry": 0.0}, "Co1": {"Vzz_1e21_V_per_m2": 0.0}, "Co2": {"Vzz_1e21_V_per_m2": 1.54, "asymmetry": 0.0, "Vzz_axis": "along ⟨111⟩ (towards a neighbouring Co)", "isotope": "59Co", "quadrupole_coupling_size_MHz": 15.6, "highest_NQR_line_MHz": 3.34}}}, "ground_state": {"method": "r²SCAN", "program": "dft", "energy_above_hull_meV_per_atom": 12, "magnetic_order": "ferromagnetic"}, "notes_on_the_results": {"notes": ["By Löwdin's projections, Co2's d orbitals hold 7.76 electrons, and dxy + dx²−y² − (dxz + dyz)/2 − dz² is +0.06, with z along the axis of Vzz. These counts move charge from anions to cations, so they compare only between sites with like neighbours, and to about 0.03 electron. A positive imbalance makes Vzz more positive, but uneven p orbitals, which aren't counted, often outweigh it.", "At Fe, a coarser mesh of k-points may change the gradient by up to a quarter, or by 0.04 × 10²¹ V/m² where it is small."]}, "run_times": {"this_property": ["r²SCAN single point with electric field gradients (8 atoms, 17×17×17 k-mesh, spin-polarised): 29 s on 16 vCPUs (AMD EPYC).", "r²SCAN single point with electric field gradients (8 atoms, 13×13×13 k-mesh, spin-polarised): 57 s on 4 vCPUs (AMD EPYC).", "r²SCAN single point (8 atoms, 10×10×10 k-mesh, spin-polarised): 40 s on 4 vCPUs (AMD EPYC).", "Together these used 14 vCPU-minutes."]}}